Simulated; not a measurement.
{"formula": "TiPd12Cu3", "space_group": "P4/mmm", "property": "electric field gradients and quadrupole couplings", "method": {"name": "r²SCAN", "program": "dft", "known_error": "In our tests on 74 crystals, 83 quadrupole couplings of various elements lay typically 10% from the measured ones, and within 25% four times in five, though small ones can be far off."}, "caution": "Some of these results are doubtful; see the notes after them.", "structure": {"cell": {"a": 3.858, "c": 15.376}, "sites": [["Ti", "1a", 0, 0, 0], ["Pd", "1c", 0.5, 0.5, 0], ["Pd", "1d", 0.5, 0.5, 0.5], ["Pd", "2h", 0.5, 0.5, 0.2513], ["Pd", "4i", 0, 0.5, 0.1254], ["Pd", "4i", 0, 0.5, 0.3765], ["Cu", "1b", 0, 0, 0.5], ["Cu", "2g", 0, 0, 0.253]], "relaxed_in": "r²SCAN", "starting_structure": "a calculated one from the Alexandria database"}, "values": {"sites": null}, "ground_state": {"method": "r²SCAN", "program": "dft", "energy_above_hull_meV_per_atom": 30, "magnetic_order": "none"}, "notes_on_the_results": {"notes": ["The gradients are for atoms at rest. Vzz is the tensor's principal value of largest size, in 10²¹ V/m², and η its asymmetry. C_Q is the size of eQVzz/h, for ⁶³Cu, which has spin 3/2 and Q = −220 mb (Stone, IAEA, INDC(NDS)-0833, 2021). A site's number counts its element's sites in the structure's order. None is given as a value, since a gradient at Cu didn't settle.", "The gradient at Cu1 didn't settle, since its Vzz of about +0.10 changes by 0.06 on a coarser mesh of k-points.", "At Cu2, Vzz = +0.23 along c and η = 0, so ⁶³Cu has C_Q = 1.24 MHz and its NQR line at 0.622 MHz. A coarser mesh of k-points changes it by 13%.", "By Löwdin's projections, Cu2's d orbitals hold 9.77 electrons, and dxy + dx²−y² − (dxz + dyz)/2 − dz² is 0.00, with z along the axis of Vzz. These counts move charge from anions to cations, so they compare only between sites with like neighbours, and to about 0.03 electron. A positive imbalance makes Vzz more positive, but uneven p orbitals, which aren't counted, often outweigh it.", "Vzz at other sites: Ti −0.69, Pd1 −9.02, Pd2 +2.79, Pd3 +0.43, Pd4 −4.43, Pd5 +1.18.", "At another element's site that isn't called unsure, a coarser mesh of k-points may change the gradient by up to a quarter, or by 0.04 × 10²¹ V/m² where it is small."]}, "run_times": {"this_property": ["r²SCAN single point with electric field gradients (16 atoms, 864 k-points): 16 s on 16 vCPUs (AMD EPYC).", "r²SCAN single point with electric field gradients (16 atoms, 392 k-points): 99 s on 4 vCPUs (Intel Xeon).", "r²SCAN single point (16 atoms, 864 k-points): 52 s on 16 vCPUs (Intel Xeon).", "Together these used 25 vCPU-minutes."]}}